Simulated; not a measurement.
{"formula": "Cu2Cr3NbS8", "space_group": "P222_1", "property": "magnetic moments under pressure", "method": {"name": "r²SCAN, from cells of slightly less and more volume with the shape and atoms relaxed, at 0 K", "program": "dft", "known_error": "In our tests of r²SCAN on three strongly magnetic metals, the net moment's fall with pressure was within 12% of the measured one in two of them, but three times too small in YFe₂, and in 29 crystals whose d ln m/d ln V was 1 or more, another meta-GGA found no magnetic order in half, and typically differed by a factor of two in the rest."}, "notes": ["The remaining notes are on the crystal's structure and ground state.", "Without a U, r²SCAN can turn an insulating sulfide or selenide with moments into a metal, as r²SCAN did GaV₄S₈ in our tests, though most such metals had no gap in HSE06 either.", "r²SCAN can give a metal moments that are too large, or that the real one lacks, and can choose the wrong order."], "caution": "The crystal's structure or ground state is in some doubt; see the notes after the results.", "structure": {"cell": {"a": 7.099, "b": 9.907, "c": 6.982}, "sites": [["Cu", "2c", 0, 0.1137, 0.25], ["Cu", "2d", 0.5, 0.3632, 0.25], ["Cr", "2a", 0.5013, 0, 0], ["Cr", "4e", 0.2513, 0.2492, 0.7525], ["Nb", "2b", 0.0199, 0.5, 0], ["S", "4e", 0.0037, 0.2533, 0.5114], ["S", "4e", 0.2479, 0.4978, 0.7456], ["S", "4e", 0.2673, 0.0098, 0.7514], ["S", "4e", 0.4983, 0.2412, 0.5197]], "relaxed_in": "r²SCAN", "starting_structure": "a calculated one from the Materials Project"}, "values": {"log_moment_slope_with_log_volume": 0.47, "hydrostatic_bulk_modulus_GPa": 92.5}, "ground_state": {"method": "r²SCAN", "program": "dft", "energy_above_hull_meV_per_atom": 2, "magnetic_order": "antiferromagnetic", "kind_of_order_is_decided_in_this_method": false}, "notes_on_the_results": {"notes": ["With 2% less and more volume (steps of 0.02 in ln V), and the shape and atoms relaxed, in the same magnetic order, the pressure changes by +1.94 and −1.76 GPa, which is a bulk modulus of 92.5 GPa. Each 1% of volume changes a by 0.28%, b by 0.33% and c by 0.39%.", "The integral of the spin density's size, which is 0.74 μB per atom, changes by −0.94% when squeezed and by +0.93% when stretched, so d ln m/d ln V is 0.47.", "The remaining notes are on the crystal's structure and ground state.", "The magnetic order is undecided, since the lowest states are too close to rank with confidence."]}, "run_times": {"this_property": ["r²SCAN relaxation in a fixed cell, 6 runs (56 atoms, 100 k-points, spin-polarised): from 8.6 min (4 steps) to 19 min (5 steps) on 16 vCPUs (Intel Xeon), summing to 86 min."]}}